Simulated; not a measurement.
{"formula": "C12H10N2", "space_group": "Pc", "property": "refractive index and optical absorption", "method": {"name": "r²SCAN+rVV10 by independent particles, moved to HSE06's gap, without excitons, local fields, phonons or spin–orbit coupling", "program": "dft", "known_error": "In our tests on three crystals of molecules or rare-gas atoms the refractive index was 6 to 9% too high, partly because their relaxed cells are denser than the measured ones."}, "notes": ["Local fields, which are strong in a molecule or a molecular ion, would lower the index most along its bonds, and can halve the birefringence.", "The onsets rest on HSE06's gap, which is too narrow in such crystals, and leave out excitons, which lower a real edge and so take back much of that error, or reverse it. In our two tests, that gap lay 0.3 and 0.4 eV above the measured edge of absorption.", "Coordinates of k are in the reciprocal axes of the conventional cell.", "The remaining notes are on the crystal's structure and ground state.", "In a crystal of molecules, the gap in r²SCAN+rVV10 was typically 35 to 45% narrower than by G₀W₀ in our tests."], "caution": "The crystal's structure or ground state is in some doubt; see the notes after the results.", "structure": {"cell": {"a": 7.307, "b": 5.376, "c": 13.189, "beta": 118.21}, "sites": [["C", "2a", 0, 0.0232, 0], ["C", "2a", 0.0914, -0.0017, 0.9292], ["C", "2a", 0.1724, 0.3822, 0.0777], ["C", "2a", 0.2336, 0.1786, 0.934], ["C", "2a", 0.2727, 0.3758, 0.0112], ["C", "2a", 0.33, 0.1547, 0.8598], ["C", "2a", 0.4803, 0.3062, 0.8642], ["C", "2a", 0.5637, 0.1063, 0.7166], ["C", "2a", 0.5841, 0.2962, 0.794], ["C", "2a", 0.6772, 0.1204, 0.6573], ["C", "2a", 0.7186, 0.4921, 0.8045], ["C", "2a", 0.8047, 0.3261, 0.6746], ["H", "2a", 0.0502, 0.1565, 0.3694], ["H", "2a", 0.2021, 0.5345, 0.1377], ["H", "2a", 0.2718, 0.003, 0.7978], ["H", "2a", 0.3779, 0.5257, 0.0195], ["H", "2a", 0.4634, -0.0521, 0.7043], ["H", "2a", 0.5337, 0.4569, 0.9268], ["H", "2a", 0.6716, -0.0281, 0.6003], ["H", "2a", 0.7381, 0.3572, 0.3638], ["H", "2a", 0.8954, 0.3447, 0.6294], ["H", "2a", 0.8879, 0.1139, 0.4964], ["N", "2a", 0.0373, 0.2095, 0.074], ["N", "2a", 0.8253, 0.4892, 0.2469]], "relaxed_in": "r²SCAN+rVV10", "starting_structure": "a measured one from the Crystallography Open Database"}, "values": {"refractive_index_at_long_wavelengths": 1.9, "electronic_permittivity": 3.67, "refractive_index_at_589_nm": 2.01, "refractive_index_at_589_nm_by_polarisation": {"at 55° from c": 1.65, "along b": 1.86, "at 27° from a": 2.53}, "birefringence_at_long_wavelengths": 0.652, "birefringence_at_589_nm": 0.883, "abbe_number": 8.4, "onset_of_direct_absorption_at_1_per_μm_eV": 3.28, "onset_above_band_gap_eV": 0.12, "onset_of_direct_absorption_at_10_per_μm_eV": 3.34, "direct_absorption_at_589_nm_per_μm": 0, "efficiency_of_an_ideal_solar_cell_0.5_μm_thick_by_direct_absorption_percent": 2.3}, "ground_state": {"method": "r²SCAN+rVV10", "program": "dft", "energy_above_hull_meV_per_atom": 220, "magnetic_order": "none"}, "notes_on_the_results": {"notes": ["Every transition is moved up by 0.66 eV, which makes the least direct gap 3.28 eV, as in HSE06. The band gap in HSE06 is 3.16 eV, and without phonons nothing is absorbed between the two.", "The transition across r²SCAN+rVV10's least direct gap, at the zone-boundary point k = (0, 0.5, 0), is allowed: its Kane energy 2|p|²/m is 2.44 eV, as a mean over polarisations.", "Some polarisation reaches 1 per μm at 3.28 eV, and at 3.48 eV all of them do, a spread of 0.19 eV. The first polarisation lies at 21° from a and the last at 49° from c, 90° apart.", "Up to 10 eV, the mean ε₂, smoothed by 0.1 eV, has 5 peaks, of which the lowest in energy and the most prominent are 7.4 at 3.5 eV, 1.6 at 4.6 eV, 5.3 at 6.2 eV and 3.2 at 6.6 eV.", "The mean indices, the absorption, its onsets and the efficiency are from n and k averaged over the three principal polarisations, whose permittivities are the eigenvalues of the complex tensor. The electronic permittivity is the mean of those eigenvalues in the static limit, and so needn't be the mean index squared.", "Sunlight (AM1.5G) offers 1.2 mA/cm² above the band gap of 3.16 eV, of which a film 500 nm thick on a mirror, with no reflection at its front, absorbs 0.9 by direct transitions. With only the radiative loss of a perfect absorber with that gap, a film's efficiency would be 2.3%.", "The remaining notes are on the crystal's structure and ground state.", "The crystal's relaxation moved far from the starting structure.", "Its volume ends 5% smaller and its cell's b ends 6% shorter than in the measured structure from which it began. The calculation leaves out thermal and zero-point expansion."]}, "run_times": {"this_property": ["HSE06 single point with band energies (48 atoms, 30 k-points, bands at 7 k-points): 51 s on 32 vCPUs (Intel Xeon).", "r²SCAN+rVV10 single point with independent-particle optics (48 atoms, 36 k-points, 18-point k-mesh for the optics, 181 bands, k·p interpolation between the k-points): 67 s on 16 vCPUs (Intel Xeon).", "r²SCAN+rVV10 single point with independent-particle optics (48 atoms, 36 k-points, 1 k-point for the optics, 67 empty bands): 25 s on 16 vCPUs (Intel Xeon).", "Together these used 52 vCPU-minutes."]}}